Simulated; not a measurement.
{"step": "COH* → OH* + C*", "face": "CoSi₂(111)", "about": "Part of a network of reactions for the thermal atomic layer deposition of CoSi2 on itself. The slab was cut from the crystal at rev-vdW-DF2's lattice (a = 5.349 Å), and is 10.7 Å thick, with its lowest 50% of atoms held and Si outermost. In rev-vdW-DF2 it had the lowest surface energy of 18 endings of 9 low-index faces that aren't polar, each in its smallest cell, at chemical potentials midway between those of the film's equilibria with its two neighbouring solids. In rev-vdW-DF2's tests of this slab with Cl, CO and an adatom, a finer k-mesh than the energies' moved an energy of adsorption by up to 0.02 eV (1.6%), a wider cell (where the site was the same) by 0.01 eV (1.2%), and more held layers by 0.09 eV (7.5%), where the percentages are of those energies' mean size.", "method": "Plane-wave PAW DFT in our DFT code. rev-vdW-DF2 made the structures and vibrations, from starts that learned potentials proposed, and r²SCAN+rVV10, optB88-vdW and RPBE are single points on those structures. optB88-vdW is close kin to rev-vdW-DF2, so their agreement shows little, and RPBE has no dispersion, so it binds large fragments too weakly. A star marks what is adsorbed. Each fragment is alone in its cell on a clean face, where a film that grows is crowded and rough. Energies are electronic, with no zero-point energy unless they say so. The slab is Co36Si72, with its lowest 54 atoms held, in a cell of 1.12 nm² by 25 Å, with a dipole correction. Its k-mesh is 2×2 shifted for structures and 3×3 shifted for energies, which are extrapolated from a Gaussian smearing of 0.2 eV. Each energy had a search for lower electronic states. rev-vdW-DF2's also tested for a magnet, and the other methods have spin only where it found one. Wavenumbers are with the slab held still, so by the reduced mass the stretch of a bond to one of its atoms is too low, by up to about half where that atom is much the lighter. Reactants and products are each at their lowest found, and apart, from runs that aren't among those timed here. Atoms count as bonded within 1.22 times the sum of their covalent radii plus 0.1 Å, and hollows of different stacking aren't told apart.", "search": "The learned potential PET-MAD began 18 scans and 40 guesses with the bonds half made, and refined the lowest, which it also tried at 24 other places. Another learned potential climbed from 32 copies of the lowest tops. DFT tried 2 of the lowest paths, and a lower one may exist. Moves between sites and conformers are taken to be faster than the step. One calculator jumped between all these structures, which is the likely cause of any warning on its trajectory's energy.", "known_errors": ["Against 15 barriers of small molecules on Ru, Rh, Ir and NiAl, derived from measurements (three are those of functionals that match molecular beams, one of them RPBE), the mean absolute error was 0.41 eV (46% of the mean size) in rev-vdW-DF2, 0.50 (55%) in r²SCAN+rVV10, 0.35 (39%) in optB88-vdW and 0.16 (18%) in RPBE. On average rev-vdW-DF2 put the 7 from the gas 0.56 eV (77%) too low, the 5 splittings on the surface 0.29 eV (31%) too low and the 3 recombinations 0.28 eV (22%) too high. In rev-vdW-DF2, 29 differences between them of over 0.2 eV (0.87 on average) were 58% off, and 86% had the right sign. So rev-vdW-DF2 missed our pass mark (0.2 eV and 25%, with differences under 50% off and 85% right in sign). RPBE met it. Trends between faces are barely tested. No measured case had a halogen, a precursor or a large ligand, or was on Mo or a silicide.", "A random 162 steps were searched again on PET-MAD alone, about three times as hard and from another seed. In rev-vdW-DF2 its top was over 0.1 eV lower (about 14% of a typical barrier) in 24, and that much higher in 11. Only 10 of the lower ones were converged saddles that lead to the products, and those were at most 0.5 eV lower.", "As a test of the program alone, VASP made r²SCAN+rVV10 single points on the same structures for 1099 steps of smaller fragments without spin. Its barriers differed from our DFT code's by a mean 0.004 eV (0.6% of their mean size), and by at most 0.03."], "outcome": "The top is a saddle that was converged on DFT's forces, with a negative curvature along its mode. DFT relaxations from its two sides gave the structures before and after it. Those could stop at 0.05 eV/Å, so either may be a shelf and no true minimum.", "top_above_the_reactants_eV": {"rev-vdW-DF2": 0.96, "r²SCAN+rVV10": 1.08, "optB88-vdW": 0.88, "RPBE": 1.09, "range": "0.21 eV, 21% of their mean size (0.20 eV without RPBE)"}, "reaction_energy_eV": {"rev-vdW-DF2": -0.1, "r²SCAN+rVV10": -0.15, "optB88-vdW": -0.18, "RPBE": 0.08, "range": "0.26 eV, 204% of their mean size (0.08 eV without RPBE)", "signs": "differ, but only by RPBE's"}, "rates": {"about": "By transition-state theory, at kT/h over the highest in free energy of the top and the two sides, with no tunnelling, diffusion or count of equivalent paths. Where two fragments meet, a constant is per site, and is to be multiplied by both coverages. The adsorbate's atoms vibrate harmonically on a rigid slab, with imaginary modes and those under 50 cm⁻¹ raised to that, which understates the entropy of what is loosely bound.", "°C": [200, 300, 400], "forward": {"rev-vdW-DF2_zero_point_change_to_the_top_eV": -0.07, "rev-vdW-DF2_prefactor_over_the_top_at_300_°C_per_s": "3.5e+12", "log10_rate_constant_per_s": {"rev-vdW-DF2": [3.0, 4.7, 5.9], "r²SCAN+rVV10": [1.7, 3.7, 5.0], "optB88-vdW": [3.9, 5.4, 6.5], "RPBE": [1.7, 3.6, 5.0], "range": [2.2, 1.8, 1.5], "range_without_RPBE": [2.2, 1.7, 1.5]}}, "backward": {"rev-vdW-DF2_zero_point_change_to_the_top_eV": -0.01, "rev-vdW-DF2_prefactor_over_the_top_at_300_°C_per_s": "1.0e+12", "log10_rate_constant_per_s": {"rev-vdW-DF2": [0.8, 2.8, 4.1], "r²SCAN+rVV10": [-1.0, 1.3, 2.9], "optB88-vdW": [0.8, 2.7, 4.1], "RPBE": [1.4, 3.2, 4.5], "range": [2.4, 1.9, 1.6], "range_without_RPBE": [1.8, 1.5, 1.2]}}}, "in_rev-vdW-DF2": {"apart": {"COH*": "C to 1 Co and 1 Si", "C*": "C to 2 Co and 2 Si", "OH*": "O to 1 Si"}, "along_the_path": {"before": {"eV_against_the_top_on_the_structures_mesh": -0.38, "parting_C1–O2_Å": 1.38, "bonded": "C to 1 Co and 2 Si"}, "top": {"eV_against_the_top_on_the_structures_mesh": 0.0, "parting_C1–O2_Å": 1.93, "bonded": "C to 1 Co and 2 Si; O to 1 Si"}, "after": {"eV_against_the_top_on_the_structures_mesh": -1.44, "parting_C1–O2_Å": 4.53, "bonded": "C to 1 Co and 3 Si; O to 1 Si"}}, "at_the_top": {"bonds_to_the_slab_Å": {"C1–Co(s)": [1.85], "C1–Si(s)": [1.93, 1.94], "O2–Si(s)": [1.79]}, "own_bonds_Å": {"O2–H3": 0.98}, "bader_charge_e": -1.89, "bader_charges_e": {"C1": -1.26, "O2": -1.2, "H3": 0.57}, "work_function_eV": {"clean": 5.15, "with_it": 4.83}, "d_band_centre_of_the_bonded_atoms_when_clean_eV": -1.26, "largest_move_of_a_slab_atom_Å": 0.52, "wavenumbers_cm-1": "308i 166 293 430 505 535 649 832 3599", "structure_Å": "C1 0.00 0.00 0.64; O2 1.47 -0.86 1.55; H3 1.96 -0.22 2.11; Co(s) 0.41 -0.41 -1.12; Si(s) -1.45 -1.22 0.21; Si(s) 0.33 1.82 0.09; Si(s) 2.26 -1.30 0.00"}}, "notes_on_the_results": {"doubts": ["C* moves an atom of the slab by 1.04 Å, so it doesn't simply lie on the face as that was cut.", "The minimum just after the top lies 0.36 eV below the products apart, so the way back from there is that much higher."]}, "run_times": ["a search for a fragment's poses with the learned potential PET-MAD (111 atoms): 220 s on 16 vCPUs (AMD EPYC).", "a search for a step's saddles with the learned potential PET-MAD (111 atoms): 2,250 s on 16 vCPUs (AMD EPYC).", "rev-vdW-DF2 search for a saddle and its ends in our DFT code, with the learned potential PET-MAD choosing the steps, 2 runs (111 atoms): 581 to 860 s each on 16 vCPUs (AMD EPYC).", "rev-vdW-DF2 relaxation of a slab in our DFT code (108 atoms): 32 s on 16 vCPUs (AMD EPYC).", "rev-vdW-DF2 single point on a slab in our DFT code, with a search for lower electronic states, 3 runs (108 to 111 atoms): 21 to 409 s each on 16 vCPUs (AMD EPYC).", "r²SCAN+rVV10 single point on a slab in our DFT code, with a search for lower electronic states, 2 runs (108 to 111 atoms): 135 to 205 s each on 16 vCPUs (AMD EPYC).", "optB88-vdW single point on a slab in our DFT code, with a search for lower electronic states, 2 runs (108 to 111 atoms): 38 to 71 s each on 16 vCPUs (AMD EPYC).", "RPBE single point on a slab in our DFT code, with a search for lower electronic states, 2 runs (108 to 111 atoms): 31 to 54 s each on 16 vCPUs (AMD EPYC).", "searches for saddles and their ends with a learned potential, and not DFT (111 atoms): 12 s on one shared H100.", "rev-vdW-DF2 force constants of an adsorbate by finite differences in our DFT code (111 atoms): 273 s on 16 vCPUs (AMD EPYC)."]}